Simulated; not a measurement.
{"formula": "Tl2Sc2HfTe6", "space_group": "C2/m", "property": "orbital make-up of the electronic states", "method": {"name": "r²SCAN+rVV10, with Löwdin's projections of the states", "program": "our DFT code", "known_error": "In our tests on 61 crystals, our DFT code and VASP agreed within 0.05 eV on a centre and 1 point on a share nine times in ten, but another choice of orbitals often changes a share by 10 to 60% of itself, and typically moves a centre by 0.1 eV, or by 0.3 for an early metal's d and 0.7 for a metal's p."}, "notes": ["Our DFT code projects the states on free atoms' orbitals, made orthogonal by Löwdin's method, and our own script averages over energy, so counts and shares are approximate.", "A shell's centre is the mean energy of the middle 80% of its filled states, over all its element's atoms, and its marks are the means around their 10% and 90% points. Its count includes its share of the bonds, so a formally empty shell has one too.", "Energies are from the valence-band top, and states are counted down to −17 eV. A shell may have gaps between its marks, so its centre is a mean and needn't be a level. Weight in a distant band can pull a mark far out, and the centre too.", "The shares of the highest filled and the lowest empty state are means over any states that are degenerate with them. Those within 0.3 eV can differ, since a flatter band nearby can outweigh that state.", "The rest of the states lies in shells that aren't named, such as most elements' outer s, or in no orbital, as between the atoms. Most metals' empty p shells aren't projected on, so their neighbours' counts and shares take in part of that weight.", "The d shell of Sc is wide enough to take in part of the neighbours' states, so its weight in the filled states can be too high.", "These states are calculated without spin–orbit coupling, which would split Hf 5d, Te 5p and Tl 6p.", "The remaining notes are on the crystal's structure and ground state.", "Without spin–orbit coupling, a narrow gap in r²SCAN+rVV10 of a compound of Sb, Te, Hg or Tl can be too wide as well as too narrow.", "With spin–orbit coupling a gap in r²SCAN+rVV10 is usually too narrow, so it needn't be nearer the real one than the gap without."], "structure": {"cell": {"a": 7.162, "b": 12.444, "c": 8.467, "beta": 106.65}, "sites": [["Tl", "4g", 0, 0.1657, 0], ["Sc", "4h", 0, 0.3306, 0.5], ["Hf", "2c", 0, 0, 0.5], ["Te", "4i", 0.2634, 0, 0.2946], ["Te", "8j", 0.2368, 0.1626, 0.707]], "relaxed_in": "r²SCAN+rVV10", "starting_structure": "a calculated one from the Alexandria database"}, "values": {"filled_shells": {"Tl 6s": {"electrons_per_atom": 1.9, "centre_eV": -5.3, "lower_mark_eV": -6.8, "upper_mark_eV": -1.7}, "Tl 6p": {"electrons_per_atom": 1.1, "centre_eV": null, "lower_mark_eV": null, "upper_mark_eV": -1.9}, "Sc 3d": {"electrons_per_atom": 1.7, "centre_eV": -2.46, "lower_mark_eV": null, "upper_mark_eV": -1.4}, "Hf 5d": {"electrons_per_atom": 2.7, "centre_eV": null, "lower_mark_eV": null, "upper_mark_eV": -1.7}, "Te 5s": {"electrons_per_atom": 1.7, "centre_eV": -11.12, "lower_mark_eV": -11.9, "upper_mark_eV": -9.3}, "Te 5p": {"electrons_per_atom": 4.5, "centre_eV": -2.62, "lower_mark_eV": -4.5, "upper_mark_eV": -1.2}}, "shares_within_0.3_eV_of_the_valence_band_top_percent": {"Te 5p": 78, "Tl 6s": 13, "Sc 3d": 4, "Tl 6p": 2, "Hf 5d": 2, "the rest": 2}, "shares_within_0.3_eV_of_the_conduction_band_bottom_percent": {"Sc 3d": 49, "Hf 5d": 31, "Te 5p": 8, "Tl 6p": 3, "Te 5s": 1, "the rest": 7}, "shares_of_the_highest_filled_state_percent": {"Te 5p": 73, "Tl 6s": 20, "Sc 3d": 5, "Tl 6p": 1, "the rest": 2}, "shares_of_the_lowest_empty_state_percent": {"Sc 3d": 51, "Hf 5d": 33, "Te 5p": 6, "Tl 6p": 3, "the rest": 7}}, "ground_state": {"method": "r²SCAN+rVV10", "program": "our DFT code", "energy_above_hull_meV_per_atom": 16, "magnetic_order": "none"}, "notes_on_the_results": {"notes": ["Part of Tl 6p lies far down, among the s bands, which pull its lower mark down to −11.3 eV, and can pull its centre too, which comes out at −4.90 eV, so neither is given as a value.", "Part of Hf 5d lies far down, among the s bands, which pull its lower mark down to −8.8 eV, and can pull its centre too, which comes out at −3.20 eV, so neither is given as a value.", "Part of Sc 3d lies far down, among the s bands, which pull its lower mark down to −7.1 eV, so that isn't given as a value."]}, "run_times": {"this_property": ["Our DFT code, r²SCAN+rVV10 single point with density of states (11 atoms, 100 k-points, 567-point k-mesh for the density of states): 57 s on 16 vCPUs (Intel Xeon)."]}}